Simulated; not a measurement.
{"formula": "KMnH2BP2O9", "space_group": "P2_1/c", "property": "band gap and magnetic moments under pressure", "method": {"name": "r²SCAN+U (U = 1.7 eV on Mn), from cells of slightly less and more volume with the shape and atoms relaxed, at 0 K", "program": "dft", "known_error": "In our tests of r²SCAN on nine mostly stiff crystals without moments, the gap's dE/d ln V was on average 1.0 eV from the measured one and its dE/dP 7 meV per GPa, though a soft crystal's error per GPa can be many times that, and those tests say nothing of a magnet's slopes."}, "notes": ["The remaining notes are on the crystal's structure and ground state.", "In our tests on oxides of divalent Mn or Ni, the gap in r²SCAN with a U was mostly too narrow, by up to 1.8 eV.", "r²SCAN+U can choose the wrong magnetic order, or give one to a crystal that really has none."], "caution": "Some of these results are doubtful; see the notes after them.", "values": {"gap_slope_with_pressure_meV_per_GPa": null, "gap_slope_with_log_volume_eV": null, "least_direct_gap_slope_with_log_volume_eV": null, "log_moment_slope_with_log_volume": 0.01, "hydrostatic_bulk_modulus_GPa": 49.2}, "structure": {"cell": {"a": 6.66, "b": 12.081, "c": 9.802, "beta": 109.12}, "sites": [["K", "4e", 0.1561, 0.1693, 0.1227], ["Mn", "4e", 0.3928, 0.0848, 0.5919], ["H", "4e", 0.227, 0.675, 0.7165], ["H", "4e", 0.3656, 0.6238, 0.2045], ["B", "4e", 0.2724, 0.5341, 0.3464], ["P", "4e", 0.0663, 0.5723, 0.8326], ["P", "4e", 0.5015, 0.6651, 0.566], ["O", "4e", 0.0435, 0.5287, 0.2635], ["O", "4e", 0.0701, 0.1145, 0.5829], ["O", "4e", 0.0835, 0.6687, 0.7281], ["O", "4e", 0.2908, 0.5344, 0.9181], ["O", "4e", 0.2891, 0.6245, 0.4511], ["O", "4e", 0.3326, 0.0714, 0.9224], ["O", "4e", 0.402, 0.5536, 0.2536], ["O", "4e", 0.4136, 0.2323, 0.4819], ["O", "4e", 0.4615, 0.6813, 0.7093]], "relaxed_in": "r²SCAN+U (U = 1.7 eV on Mn)", "starting_structure": "a calculated one from the Materials Project"}, "ground_state": {"method": "r²SCAN+U", "program": "dft", "energy_above_hull_meV_per_atom": 0, "band_gap_eV": 4.63, "magnetic_order": "antiferromagnetic"}, "notes_on_the_results": {"notes": ["With 2% less and more volume (steps of 0.02 in ln V), and the shape and atoms relaxed, in the same magnetic order, the pressure changes by +0.99 and −0.98 GPa, which is a bulk modulus of 49.2 GPa. Each 1% of volume changes a by 0.08%, b by 0.68% and c by 0.20%, and the angles too.", "The r²SCAN+U gap changes by +4 meV when squeezed and by +9 meV when stretched. Those make no single slope. The squeezed side alone gives a dE/d ln V of −0.18 eV and the stretched side 0.45, and neither counts as a result.", "The least direct gap changes by +4 meV when squeezed and by +9 meV when stretched. Those make no single slope. The squeezed side alone gives a dE/d ln V of −0.18 eV and the stretched side 0.45, and neither counts as a result.", "The integral of the spin density's size, which is 0.31 μB per atom, changes by −0.02% when squeezed and by +0.03% when stretched, so d ln m/d ln V is 0.01."]}, "run_times": {"this_property": ["r²SCAN+U relaxation in a fixed cell, 9 runs (128 atoms, 24 k-points, spin-polarised): from 2.0 min (5 steps) to 8.4 min (7 steps) on 16 vCPUs, summing to 42 min.", "r²SCAN+U single point with band energies, 3 runs (128 atoms, 24 k-points, spin-polarised): from 3.3 min to 3.7 min (both of those: bands at 16 k-points) on 16 vCPUs (Intel Xeon), summing to 10 min.", "Together these used 14 vCPU-hours."]}}